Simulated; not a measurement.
{"formula": "Pt3Sb", "space_group": "I4/mmm", "property": "surface energy and work function", "of": {"face": "(1 1 2)", "terminations": ["2 Pt, with Pt at 0.60 Å beneath it as cut", "Pt, with Sb at 0.12 Å beneath it as cut"]}, "method": {"name": "r²SCAN on a slab", "program": "dft", "known_error": "In our r²SCAN tests, work functions were 0.2 eV too low on average and up to 0.7 (37 faces of 16 crystals), and five elements' mean surface energies within 21% of measurement; compounds' are untested."}, "notes": ["The surface stress is rough: in our test on one face of a metal, it went from 0.8 to 1.9 N/m with the mesh and the thickness.", "The cut breaks 23.7 Pt–Pt (2.78 to 3.07 Å) and 23.7 Pt–Sb (2.79 to 3.06 Å) bonds per nm², for the two new faces together.", "The slab's two sides differ, so its energy and stress are their means, and any pair of numbers is in the order of the terminations.", "The slab is bare and stoichiometric. A learned potential (PET-OMat) chose its cut and starting positions, from which r²SCAN relaxed it, with its middle held. A reconstruction may have been missed, and no other thickness was tried.", "The values leave out spin–orbit coupling."], "caution": "Some of these results are doubtful; see the notes after them.", "values": {"mean_surface_energy_J_per_m2": 1.15, "work_function_eV": [5.17, 4.95], "mean_tensile_surface_stress_averaged_over_directions_N_per_m": 2.6, "outer_atoms_move_out_from_slab_middle_A": [{"Pt": -0.69}, {"Pt": -0.24}]}, "structure": {"cell": {"a": 3.951, "c": 17.229}, "sites": [["Pt", "4c", 0, 0.5, 0], ["Pt", "4d", 0, 0.5, 0.25], ["Pt", "4e", 0, 0, 0.1135], ["Sb", "4e", 0, 0, 0.3641]], "relaxed_in": "r²SCAN", "starting_structure": "a calculated one from the Materials Project", "slab": {"atoms": 32, "thickness_A": 10.6, "surface_cell": {"a": 5.59, "b": 9.06, "gamma": 90.0}}}, "ground_state": {"method": "r²SCAN", "program": "dft", "energy_above_hull_meV_per_atom": 79, "magnetic_order": "none"}, "notes_on_the_results": {"notes": ["Relaxing forms new Pt–Pt bonds of 3.01 Å in place of severed ones.", "It moves Sb atoms by up to 1.6 Å, so the values are of a face that has rearranged, and may no longer end as it was cut.", "Relaxed in a learned potential, the crystal itself gains a little by distorting, which may have lowered this surface energy by up to 0.06 J/m².", "Another cut of this face gives 1.13 J/m².", "The remaining notes are on the crystal's structure and ground state.", "Spin–orbit coupling takes the ground state's density of states at the Fermi level from 0.13 to 0.18 per eV per atom."]}, "run_times": {"this_property": ["The learned potential PET-OMat, first guess at the structure, which DFT may not use (8 atoms): 9 s on 4 vCPUs (Intel Xeon).", "The learned potential PET-OMat, screening and relaxations of candidate slabs, 4 runs (at most 112 atoms): from 38 s (1 face) to 6.0 min (14 faces) on 16 vCPUs, summing to 9.7 min.", "r²SCAN relaxation in a fixed cell, 4 runs (cell with vacuum): from 40 s (32 atoms, 49 k-points, 4 steps) to 2.9 min (48 atoms, 20 k-points, 8 steps) on 16 vCPUs (AMD EPYC), summing to 6.5 min.", "r²SCAN single point, 5 runs: from 47 s (32 atoms, 100 k-points, cell with vacuum) to 2.9 min (48 atoms, 42 k-points, cell with vacuum) on 16 vCPUs, summing to 7.3 min.", "r²SCAN single point (8 atoms, 1,428 k-points): 1.9 min on 4 vCPUs (AMD EPYC).", "r²SCAN single point (8 atoms, 1,500 k-points): 1.8 min on 4 vCPUs (AMD EPYC).", "r²SCAN single point, 2 runs: 33 s (16 atoms, 800 k-points) and 52 s (32 atoms, 60 k-points, cell with vacuum) on 16 vCPUs (AMD EPYC).", "r²SCAN relaxation in a fixed cell (32 atoms, 28 k-points, cell with vacuum, 7 steps): 61 s on 16 vCPUs (AMD EPYC).", "Together these used 7.2 vCPU-hours.", "These runs were for 5 cuts of its faces together."]}}